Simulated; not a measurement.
{"formula": "Mg3SnN", "space_group": "Pm-3m", "property": "electric field gradients and quadrupole couplings", "method": {"name": "r²SCAN", "program": "dft", "known_error": "In our tests on 74 crystals, 83 quadrupole couplings of various elements lay typically 10% from the measured ones, and within 25% four times in five, though small ones can be far off."}, "notes": ["The gradients are for atoms at rest. Vzz is the tensor's principal value of largest size. A coupling is the size of eQVzz/h, for the isotope's tabulated quadrupole moment Q (Stone, IAEA, INDC(NDS)-0833, 2021).", "Spin–orbit coupling is left out, which can move the gradients at and beside Sn. In our tests it moved some heavy elements' by next to nothing, and Bi's in Bi₂Se₃ by over half."], "structure": {"cell": {"a": 4.359}, "sites": [["Mg", "3c", 0, 0.5, 0.5], ["Sn", "1a", 0, 0, 0], ["N", "1b", 0.5, 0.5, 0.5]], "relaxed_in": "r²SCAN", "starting_structure": "a calculated one from the Alexandria database"}, "values": {"sites": {"Mg": {"Vzz_1e21_V_per_m2": -3.41, "asymmetry": 0.0, "Vzz_axis": "along ⟨100⟩ (towards a neighbouring N)", "isotope": "25Mg", "quadrupole_coupling_size_MHz": 16.4, "highest_NQR_line_MHz": 4.92}, "Sn": {"Vzz_1e21_V_per_m2": 0.0}, "N": {"Vzz_1e21_V_per_m2": 0.0}}}, "ground_state": {"method": "r²SCAN", "program": "dft", "energy_above_hull_meV_per_atom": 91, "magnetic_order": "none"}, "notes_on_the_results": {"notes": ["Among the atoms of Mg, Vzz lies along 3 different directions."]}, "run_times": {"this_property": ["r²SCAN single point with electric field gradients, 2 runs (5 atoms): 7 s (2,916 k-points) and 9 s (4,394 k-points) on 4 vCPUs (AMD EPYC)."]}}